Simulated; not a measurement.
{"formula": "LiCu3TiS4", "space_group": "P-43m", "property": "relaxed structure and ground state", "method": {"name": "SCAN", "program": "VASP 6.6.1", "in_general": "The crystal is relaxed with density functional theory in VASP, a plane-wave PAW code, using SCAN, a meta-GGA functional, with spin. DFT starts from a learned potential's guess (PET-MAD or PET-OMat) where that lies near the starting structure, and from the starting structure too where the guess goes far. A few collinear magnetic orders are tried wherever a moment survives, and the relaxation keeps the starting symmetry unless such an order lowers it. All this is at 0 K, for perfectly ordered crystals, without zero-point energy, spin–orbit coupling, a Hubbard U or long-range dispersion forces. VASP gives the energies, forces and stresses, and our own optimiser moves the atoms and the cell, with the stress corrected for the finite cutoff."}, "values": {"volume_Å3_per_atom": 18.04, "density_g_per_cm3": 3.82, "formation_energy_eV_per_atom": -0.97, "band_gap_eV": 1.75, "least_direct_gap_eV": 2.15, "magnetic_order": "none"}, "structure": {"cell": {"a": 5.456}, "sites": [["Li", "1a", 0, 0, 0], ["Cu", "3c", 0, 0.5, 0.5], ["Ti", "1b", 0.5, 0.5, 0.5], ["S", "4e", 0.2599, 0.2599, 0.2599]], "relaxed_in": "SCAN", "starting_structure": "a calculated one, made by putting other elements into a structure from the Materials Project or the Crystallography Open Database and relaxing it with the learned potential PET-OMat", "before_relaxation": {"space_group": "P-43m", "cell": {"a": 5.496}, "sites": [["Li", "1a", 0, 0, 0], ["Cu", "3c", 0, 0.5, 0.5], ["Ti", "1b", 0.5, 0.5, 0.5], ["S", "4e", 0.2599, 0.2599, 0.2599]]}}, "notes_on_the_results": {"notes": ["Relaxed LiCu₃TiS₄: space group P-43m, 9 atoms in the primitive cell, 18.04 Å³ per atom, 3.82 g/cm³", "Neighbours: Li has 4 S at 2.46 Å [LiS₄ tetrahedron]. Cu has 4 S at 2.33 Å and 2 Ti at 2.73 Å [CuS₄ tetrahedron, angles 105 to 112°]. Ti has 4 S at 2.27 Å and 6 Cu at 2.73 Å [TiS₄ tetrahedron]. S has 1 Ti at 2.27 Å, 3 Cu at 2.33 Å and 1 Li at 2.46 Å. The shortest Li–Cu distance is 3.86 Å and Cu–Cu 3.86 Å.", "Formation energy: −0.970 eV per atom, from bcc Li (space group Im-3m), fcc Cu (space group Fm-3m), ω-Ti (space group P6/mmm, ferrimagnetic in SCAN, unlike the real metal; SCAN puts this form 27 meV per atom lower than hcp Ti) and orthorhombic S₈ (space group Fddd).", "Magnetism: no moments survive from a start with parallel spins.", "Band gap (SCAN): 1.75 eV, indirect, from R to X. The least direct gap is 2.15 eV, at a point near k = (0.5, 0.5, 0.29). Here k is in the reciprocal axes of the conventional cell."]}, "run_times": {"this_calculation": ["The learned potential PET-MAD, first guess at the structure, which DFT may not use (9 atoms): 12 s on 4 vCPUs (AMD EPYC).", "VASP, SCAN single point, 2 runs (9 atoms): 2.6 min (32 k-points, spin-polarised, light settings) and 3.2 min (128 k-points) on 4 vCPUs (Intel Xeon).", "The learned potential PET-OMat, finite-difference Hessian to precondition DFT's relaxation (9 atoms): 12 s on 4 vCPUs (AMD EPYC).", "VASP, SCAN relaxation (9 atoms, 32 k-points, 3 steps): 3.5 min on 16 vCPUs (AMD EPYC).", "VASP, SCAN single point with band energies (9 atoms, 54 k-points, bands at 111 k-points): 11 min on 4 vCPUs (Intel Xeon).", "Together these used 2.1 vCPU-hours."]}}